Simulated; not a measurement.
{"formula": "Cs2AgBiCl6", "space_group": "Fm-3m", "property": "the elastic constants, and the bulk, shear and Young's moduli", "method": {"name": "small strains, starting from the crystal as relaxed in revPBE", "program": "our DFT code", "run_in": "revPBE", "as_run": ["Our DFT code strained the relaxed crystal, in revPBE."], "in_general": "The cell is strained slightly along each independent direction, its atoms are relaxed, and the elastic constants are read from the stresses, in the ground state's own method and magnetic order. The moduli are Hill's means for a dense polycrystal at 0 K. They say how a perfect crystal gives at first, and nothing of when it yields or breaks. Our DFT code, VASP or ABINIT gives the forces and stresses, and our own scripts fit the constants to them. Outside our DFT code they also relax the atoms, and they correct VASP's stress for its cutoff."}, "notes": ["Our DFT code strained the relaxed crystal, in revPBE."], "caution": "Some of these results are doubtful; see the notes after them.", "structure": {"cell": {"a": 11.199}, "sites": [["Cs", "8c", 0.25, 0.25, 0.25], ["Ag", "4a", 0, 0, 0], ["Bi", "4b", 0.5, 0.5, 0.5], ["Cl", "24e", 0.2537, 0, 0]], "relaxed_in": "revPBE", "starting_structure": "a measured one from the Crystallography Open Database"}, "values": {"bulk_modulus_in_GPa": 17, "shear_modulus_in_GPa": 4, "Young's_modulus_in_GPa": 12}, "notes_on_the_results": {"notes": ["Elastic constants in GPa (atoms relaxed under strains of about 1%): C₁₁ = 19.5, C₁₂ = 15.6, C₄₄ = 7.1.", "A polycrystal, by Hill's mean: bulk modulus 16.9 GPa, shear modulus 4.3 GPa, Young's modulus 11.8 GPa, Poisson's ratio 0.38. The crystal is so anisotropic that the mean is only a rough guide, since Reuss's and Voigt's bounds put the shear modulus between 3.5 and 5.0 GPa."]}, "run_times": {"this_calculation": ["Our DFT code, revPBE relaxation in a fixed cell for the elastic constants, 3 runs (10 atoms, 4×4×4 k-mesh): from 4 s (1 step) to 21 s (6 steps) on 4 vCPUs, summing to 42 s."]}}